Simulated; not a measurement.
{"formula": "TlAg2RhF8", "space_group": "P2/m", "property": "spin–orbit splittings at the band edges", "method": {"name": "r²SCAN with spin–orbit coupling", "program": "dft", "known_error": "In our tests on 11 semiconductors with no atom heavier than tellurium, r²SCAN's split-off energies were typically 5% under the measured ones (in Carrier and Wei, arXiv:cond-mat/0403409), while its gaps are usually too narrow, and its spin splittings have had only one test against measurement (Sakano et al., arXiv:1205.3005)."}, "notes": ["The bands, and so the gap, were made self-consistent with spin–orbit coupling, with no atom moved.", "The crystal has an inversion, which with time reversal keeps every level twofold, so no band's spins are split.", "The remaining notes are on the crystal's structure and ground state.", "r²SCAN puts Cu's and Ag's filled d levels too high, so such a compound's gap is typically 1 to 2 eV too narrow, and can close."], "caution": "The crystal's structure or ground state is in some doubt; see the notes after the results.", "values": {"r²SCAN_gap_without_the_coupling_eV": 0.45, "r²SCAN_gap_with_the_coupling_eV": 0.45, "valence_top_at": "Γ", "conduction_bottom_at": "Γ", "valence_spin_splitting_meV": 0, "valence_spin_splitting_coefficient_α_eV_Å": 0, "conduction_spin_splitting_meV": 0, "conduction_spin_splitting_coefficient_α_eV_Å": 0}, "structure": {"cell": {"a": 4.968, "b": 6.758, "c": 5.496, "beta": 92.12}, "sites": [["Tl", "1a", 0, 0, 0], ["Ag", "2l", 0.5, 0.2664, 0.5], ["Rh", "1b", 0, 0.5, 0], ["F", "2m", 0.3349, 0, 0.2477], ["F", "2n", 0.3207, 0.5, 0.222], ["F", "4o", 0.1439, 0.2779, 0.8055]], "relaxed_in": "r²SCAN", "starting_structure": "a calculated one from the Alexandria database"}, "ground_state": {"method": "r²SCAN", "program": "dft", "energy_above_hull_meV_per_atom": 35, "magnetic_order": "none"}, "notes_on_the_results": {"notes": ["Without the coupling, neither edge is a threefold level that lies clear of the other bands, so no split-off energy is given.", "The remaining notes are on the crystal's structure and ground state.", "The crystal's relaxation moved far from the starting structure."]}, "run_times": {"this_property": ["r²SCAN+SOC single point with band energies (12 atoms, 90 k-points, with a search for the band edges over many further k-points): 19 s on 16 vCPUs (Intel Xeon)."]}}